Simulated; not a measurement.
{"material": "amorphous As₁₃Ge₁₁Sb₅Te₇₁", "family": "infrared chalcogenide glasses", "design": {"base": "Te", "second": "As", "second_percent": 13, "third": "Sb", "third_percent": 5, "fourth": "Ge", "fourth_percent": 11}, "nominal_atomic_percent": {"As": 13.0, "Ge": 11.0, "Sb": 5.0, "Te": 71.0}, "method": "One cell of this glass, which learned potentials quenched from the melt and DFT then relaxed. One cell's values scatter about the glass's. The melts were cooled under a load, which was chosen to bring six trial glasses near their measured densities. So fast a quench leaves more disorder than a real glass has, and the composition may really crystallise or unmix. The cells were relaxed in r²SCAN+rVV10 at one k-point, without spin, first by VASP and then more tightly by our DFT code, which moved this cell's atoms by up to 0.94 Å. The density, the neighbours, the spectrum and HSE06's levels are our DFT code's, of the cells as it left them. The moduli, the formation energy and any dielectric constant are VASP's, of the cells as VASP had left them. A cell counts as relaxed if no force is over 0.15 eV/Å. A learned potential proposes how the ions follow a strain or a field, and directions in which it slides are pinned. That can leave one cell's modulus a fifth too high. The moduli are Voigt's averages, an upper bound. Neighbours are counted within 0.4 Å of the sum of their covalent radii but not across four-membered rings, and their means are over the atoms. The mean bond length averages each kind of bond's median. The formation energy is from the elements' crystals and molecules, whose runs had their own cutoff and k-meshes, with no correction. The electrons' responses are plain r²SCAN's. The spectrum is our DFT code's, of independent electrons on a 2×2×2 mesh, with the empty bands raised by HSE06's shift. Tauc's line is fitted where α is 100,000 to 400,000 per cm. The index is at 1550 nm, from that spectrum alone. The index leaves out the defects' absorption, below the Tauc gap or under 0.25 eV in r²SCAN. A nearly gapless cell's index can be a fifth from the others'. In plain r²SCAN this cell's gap is 0.29 eV at Γ, but it has none on the spectrum's mesh, so a gap at Γ overstates its band gap.", "check_against_measurements": {"summary": "Against measurements on chalcogenide films and glasses, this method's mean error, and its root-mean-square error in a change, were: density 3% low and 4% (32 cases, and 1 with no value); Young's modulus 14% low and 20% (32 cases); index 7% high and 11% (18 cases); dielectric constant κ 4% high and 24% (8 cases, and 2 with no value); Tauc gap 22% low and 29% (27 cases). Over amorphous materials of all sorts, they were 1% high and 2% for 50 bond lengths, and 1% high and 13% for 53 coordination numbers. Between like materials the Tauc gap did no better than predicting no change. There were too few cases to judge dielectric constant κ. No formation energy or thermal conductivity was compared. The check didn't have our DFT code's relaxation, spectra and levels, so the errors with those are untested.", "properties": {"density": {"bar": "met", "least_change_taken_as_resolved": "10%"}, "Young's modulus": {"bar": "missed, with an error in a change of 20%, against a bar of 13% and 44% for predicting no change", "least_change_taken_as_resolved": "22%"}, "refractive index": {"bar": "missed, with an error in a change of 11%, against a bar of 3.5% and 22% for predicting no change", "least_change_taken_as_resolved": "13%"}, "mean bond length": {"bar": "missed, with an error in a change of 2.7% among films, against a bar of 2% and 22% for predicting no change", "least_change_taken_as_resolved": "4%"}, "mean coordination number": {"bar": "missed, with an error in a change of 13% (15% among films), against a bar of 10% and 69% for predicting no change", "least_change_taken_as_resolved": "17%"}}, "failed": {"Tauc gap, between like materials": "an error in a change of 29%, against a bar of 9% and 24% for predicting no change"}}, "atoms_in_the_cell": {"As": 13, "Ge": 11, "Sb": 5, "Te": 71}, "density_g_per_cm3": 5.604, "youngs_modulus_gpa": null, "mean_coordination": 2.64, "mean_bond_length_angstrom": 2.731, "formation_energy_ev_per_atom": 0.077, "refractive_index": 4.782, "tauc_gap_ev": 0.502, "bulk_modulus_gpa": null, "shear_modulus_gpa": null, "hse06_gap_between_levels_at_gamma_ev": 0.413, "failures": ["It gave no response to a field. As VASP had left it, its gap in r²SCAN is under 0.25 eV, which is too narrow for a finite field."], "structure_from_the_learned_potential": {"cubic_cell_side_angstrom": 14.9, "positions_angstrom": {"As": [[3.953, 11.349, 14.683], [3.52, 13.452, 13.423], [3.832, 6.736, 2.41], [12.009, 0.125, 9.062], [10.778, 5.9, 7.782], [12.08, 7.568, 14.075], [6.24, 4.286, 11.317], [7.893, 3.239, 9.686], [12.375, 1.224, 1.838], [6.177, 6.559, 8.183], [0.099, 14.14, 11.228], [5.193, 2.33, 12.435], [8.869, 10.36, 8.586]], "Ge": [[8.838, 0.589, 1.157], [1.047, 0.885, 3.223], [6.99, 11.254, 4.868], [7.591, 7.554, 3.337], [5.919, 14.071, 13.678], [2.181, 6.354, 10.883], [0.685, 14.235, 7.56], [13.397, 11.418, 9.278], [7.153, 11.387, 11.554], [0.174, 14.364, 14.798], [6.435, 5.014, 0.583]], "Sb": [[14.676, 7.619, 2.789], [10.525, 9.4, 5.054], [4.781, 14.562, 5.144], [2.478, 2.661, 6.193], [1.275, 3.197, 13.241]], "Te": [[8.809, 10.007, 2.855], [14.208, 3.103, 2.234], [0.024, 4.9, 11.379], [11.801, 4.011, 11.833], [10.657, 1.986, 7.668], [9.618, 4.834, 5.674], [0.351, 5.842, 6.182], [9.799, 2.128, 11.754], [6.335, 13.004, 3.002], [3.473, 10.608, 7.169], [7.914, 4.078, 13.429], [6.033, 3.341, 7.455], [6.644, 0.362, 11.442], [14.397, 1.252, 9.477], [12.707, 13.251, 7.261], [11.544, 0.879, 4.312], [9.237, 14.264, 3.475], [5.727, 8.801, 4.953], [9.054, 12.624, 10.247], [7.311, 1.497, 5.815], [8.085, 14.624, 7.874], [5.674, 12.339, 7.195], [4.719, 11.982, 10.785], [14.868, 12.013, 13.638], [1.287, 12.381, 9.661], [9.729, 2.99, 1.252], [6.243, 0.786, 0.821], [2.833, 1.946, 11.186], [7.591, 8.829, 11.185], [5.254, 5.499, 4.351], [8.928, 5.681, 9.684], [9.483, 8.31, 14.174], [14.345, 8.438, 5.717], [2.373, 7.901, 14.569], [5.27, 8.558, 9.601], [14.87, 6.424, 14.869], [7.439, 4.036, 2.806], [3.332, 0.441, 7.733], [3.639, 9.983, 12.431], [2.514, 13.178, 3.758], [3.664, 5.731, 13.251], [11.337, 9.513, 8.434], [3.595, 6.791, 7.235], [1.516, 10.882, 0.802], [12.456, 3.976, 8.497], [10.921, 12.214, 0.617], [3.243, 4.688, 9.087], [12.072, 7.762, 11.402], [1.032, 8.152, 9.265], [3.303, 9.179, 3.356], [1.344, 11.973, 5.921], [13.865, 1.375, 13.461], [12.722, 11.02, 4.227], [10.212, 14.509, 14.059], [7.979, 7.956, 6.808], [10.882, 10.554, 13.317], [12.958, 9.836, 1.757], [3.808, 2.085, 3.752], [4.025, 4.047, 0.66], [11.988, 6.728, 2.921], [13.942, 13.992, 2.221], [12.012, 4.975, 14.568], [2.648, 0.103, 0.501], [6.081, 7.636, 1.018], [14.829, 1.431, 5.624], [7.23, 11.855, 14.091], [14.458, 9.181, 11.377], [12.582, 12.989, 11.405], [9.315, 11.757, 6.208], [12.041, 4.267, 4.308], [1.391, 5.206, 3.717]]}}, "structure_relaxed_by_dft": {"cubic_cell_side_angstrom": 15.022, "positions_angstrom": {"As": [[4.177, 11.355, 14.899], [3.856, 13.49, 13.67], [3.502, 6.525, 2.116], [11.997, 0.534, 9.067], [10.527, 6.344, 8.113], [11.984, 7.401, 14.008], [6.348, 4.272, 11.82], [8.097, 3.284, 10.278], [12.925, 1.175, 1.933], [5.696, 6.729, 8.188], [14.97, 14.606, 11.339], [5.347, 2.221, 12.852], [9.588, 10.426, 8.626]], "Ge": [[9.082, 0.599, 1.533], [1.503, 0.613, 3.283], [7.214, 11.13, 4.944], [6.753, 7.664, 3.672], [6.258, 14.147, 13.863], [1.842, 6.372, 10.7], [0.742, 14.506, 7.523], [13.195, 12.247, 9.232], [7.484, 11.339, 11.732], [0.524, 14.414, 14.959], [6.351, 5.183, 0.688]], "Sb": [[14.654, 7.261, 2.8], [10.688, 8.928, 4.781], [4.971, 14.492, 5.23], [2.986, 2.599, 6.324], [1.681, 3.599, 13.299]], "Te": [[8.768, 9.816, 2.922], [0.078, 2.908, 1.7], [14.944, 4.774, 11.394], [11.931, 3.586, 11.872], [10.562, 2.288, 7.72], [9.205, 5.548, 5.99], [14.037, 4.926, 5.899], [9.713, 1.92, 11.923], [6.675, 13.131, 3.256], [3.782, 11.029, 7.669], [8.047, 4.867, 13.766], [5.725, 3.328, 7.326], [6.7, 0.299, 11.538], [14.482, 1.448, 9.412], [12.54, 13.773, 7.205], [11.856, 0.983, 4.322], [9.397, 14.394, 3.815], [5.049, 9.563, 4.558], [9.318, 12.523, 10.203], [7.279, 1.595, 5.832], [8.551, 0.113, 7.81], [6.136, 12.398, 7.353], [5.036, 12.087, 11.102], [0.356, 12.17, 13.674], [0.752, 12.314, 9.519], [9.795, 3.138, 1.702], [6.6, 0.911, 0.746], [3.175, 2.192, 11.348], [7.669, 8.751, 11.447], [4.882, 5.514, 4.201], [9.033, 5.733, 10.217], [9.399, 8.511, 14.046], [13.99, 7.701, 5.752], [2.174, 7.881, 14.458], [5.342, 8.919, 9.584], [14.797, 6.492, 14.819], [7.281, 4.237, 2.968], [3.294, 0.338, 7.989], [3.825, 10.093, 12.604], [2.714, 13.062, 3.796], [3.48, 5.94, 12.817], [12.207, 9.919, 8.579], [3.386, 7.177, 6.943], [1.679, 10.926, 0.775], [12.503, 4.622, 8.368], [11.592, 12.24, 0.682], [2.576, 5.084, 8.544], [12.16, 7.637, 11.396], [0.989, 8.665, 9.788], [2.33, 8.597, 3.349], [1.534, 12.13, 6.112], [14.335, 1.27, 13.568], [12.867, 10.729, 4.32], [10.721, 14.68, 14.727], [7.616, 7.724, 6.678], [11.127, 10.65, 13.489], [13.555, 9.826, 1.826], [4.063, 1.862, 3.778], [4.167, 3.843, 0.448], [11.622, 6.75, 2.68], [14.283, 13.99, 2.222], [11.843, 4.794, 14.405], [2.983, 0.025, 0.623], [5.667, 7.731, 1.003], [0.227, 1.368, 5.53], [7.765, 12.063, 14.207], [14.319, 9.309, 11.842], [12.587, 13.461, 11.517], [9.658, 11.534, 6.231], [11.682, 4.155, 3.843], [1.157, 4.6, 3.606]]}}, "structure_as_vasp_had_left_it": {"cubic_cell_side_angstrom": 14.952, "positions_angstrom": {"As": [[3.999, 11.337, 14.695], [3.566, 13.47, 13.467], [3.844, 6.7, 2.32], [11.993, 0.338, 9.222], [10.844, 6.099, 7.801], [12.05, 7.604, 14.08], [6.38, 4.403, 11.504], [8.19, 3.31, 10.073], [12.366, 1.129, 1.853], [6.068, 6.538, 8.137], [0.139, 14.242, 11.329], [5.309, 2.384, 12.58], [9.025, 10.595, 8.507]], "Ge": [[8.835, 0.533, 1.176], [0.968, 0.902, 3.391], [7.088, 11.297, 4.932], [7.329, 7.466, 3.647], [5.968, 14.127, 13.63], [2.16, 6.397, 10.886], [0.558, 14.397, 7.652], [13.393, 11.658, 9.346], [7.179, 11.43, 11.489], [0.271, 14.391, 14.92], [6.516, 5.134, 0.662]], "Sb": [[14.83, 7.445, 2.761], [10.501, 9.43, 5.119], [4.67, 14.452, 5.019], [2.877, 2.703, 6.403], [1.387, 3.374, 13.349]], "Te": [[8.717, 9.98, 2.975], [14.345, 3.06, 2.134], [0.019, 4.914, 11.435], [11.945, 3.823, 11.976], [10.757, 2.144, 7.649], [9.724, 4.974, 5.729], [14.594, 5.086, 5.99], [9.809, 2.07, 11.844], [6.225, 12.945, 3.034], [3.584, 10.834, 7.158], [8.048, 4.755, 13.535], [5.698, 3.075, 7.294], [6.538, 0.398, 11.345], [14.469, 1.324, 9.55], [12.652, 13.481, 7.414], [11.469, 0.816, 4.295], [9.114, 14.267, 3.508], [5.507, 8.994, 5.062], [9.122, 12.687, 10.156], [7.168, 1.42, 5.574], [8.275, 14.84, 7.657], [5.847, 12.506, 7.275], [4.704, 12.079, 10.842], [0.036, 12.04, 13.742], [1.202, 12.449, 9.646], [9.851, 2.907, 1.199], [6.303, 0.887, 0.626], [2.993, 2.128, 11.302], [7.546, 8.861, 11.153], [5.305, 5.407, 4.223], [9.146, 5.74, 9.845], [9.461, 8.319, 14.137], [14.156, 7.751, 5.929], [2.444, 7.935, 14.6], [5.247, 8.572, 9.542], [0.014, 6.547, 14.871], [7.669, 4.066, 2.768], [3.146, 0.325, 7.903], [3.59, 10.009, 12.424], [2.287, 13.165, 3.672], [3.627, 5.726, 13.177], [11.537, 9.729, 8.468], [3.601, 6.784, 7.089], [1.594, 10.859, 0.813], [12.619, 4.199, 8.382], [11.163, 12.169, 0.817], [3.138, 4.768, 8.993], [12.174, 7.77, 11.423], [1.072, 8.304, 9.354], [3.112, 9.035, 3.436], [1.298, 11.999, 6.0], [14.044, 1.342, 13.538], [12.86, 10.848, 4.326], [10.404, 14.448, 14.312], [7.892, 7.847, 6.662], [10.845, 10.629, 13.45], [13.072, 9.841, 1.797], [3.702, 2.016, 3.698], [4.179, 4.02, 0.609], [12.044, 6.686, 2.88], [13.963, 14.006, 2.259], [12.023, 4.998, 14.563], [2.769, 14.889, 0.652], [6.023, 7.719, 1.077], [14.874, 1.487, 5.757], [7.396, 11.985, 14.011], [14.473, 9.333, 11.392], [12.663, 13.162, 11.513], [9.519, 11.918, 6.215], [12.006, 4.129, 4.048], [1.313, 4.997, 3.528]]}}, "notes_on_the_results": {"why_null": "Values of youngs_modulus_gpa, bulk_modulus_gpa and shear_modulus_gpa that aren't known to be sound are left out."}, "run_times": ["melt and quench on a learned NEP in LAMMPS, and an anneal on PET-MAD-S 1.6, 6 runs (100 atoms): 784 to 818 s each on 4 vCPUs (AMD EPYC).", "r²SCAN+rVV10 relaxation in our DFT code, 5 runs (100 atoms): 85 to 281 s each on 8 vCPUs (AMD EPYC, Intel Xeon).", "r²SCAN optical spectrum and HSE06 levels in our DFT code, 5 runs (100 atoms): 137 to 234 s each on 16 vCPUs (AMD EPYC, Intel Xeon)."]}